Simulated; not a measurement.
{"formula": "KTl2VCl6", "space_group": "R-3", "property": "band gap", "method": {"name": "HSE06, without phonons or spin–orbit coupling, but for the values that name the coupling", "program": "dft", "known_error": "In our tests on 44 magnetic insulators of 3d metals, HSE06 missed the measured gap, mostly an edge of absorption, by 0.7 eV on average, and was usually too wide."}, "notes": ["The least direct gap is taken within one spin.", "Excitations within a partly filled d shell can absorb light far below this gap.", "That is with the moments along c, and is only an estimate, since a magnet's band edges may be other states in the two methods.", "Coordinates of k are in the reciprocal axes of the conventional cell.", "The remaining notes are on the crystal's structure and ground state.", "r²SCAN+U+rVV10 can choose the wrong magnetic order, or give one to a crystal that really has none."], "caution": "The crystal's structure or ground state is in some doubt; see the notes after the results.", "structure": {"cell": {"a": 7.691, "c": 16.364}, "sites": [["K", "3a", 0, 0, 0], ["Tl", "6c", 0, 0, 0.2582], ["V", "3b", 0, 0, 0.5], ["Cl", "18f", 0.052, 0.2762, 0.584]], "relaxed_in": "r²SCAN+U+rVV10 (U = 1 eV on V)", "starting_structure": "a calculated one from the Alexandria database"}, "values": {"band_gap_eV": 2.77, "gap_type": "indirect", "valence_top_at": "zone-boundary point k = (0.5, 0, 0.5)", "conduction_bottom_at": "Γ", "least_direct_gap_eV": 2.86, "least_direct_gap_at": "zone-boundary point k = (0.5, 0, 0.5)", "band_gap_with_spin_orbit_eV": 2.76, "sizes_of_the_largest_moments_within_atomic_spheres_μB": {"V": 1.75}}, "ground_state": {"method": "r²SCAN+U+rVV10", "program": "dft", "energy_above_hull_meV_per_atom": 20, "band_gap_eV": 1.4, "band_gap_with_spin_orbit_eV": 1.39, "magnetic_order": "ferromagnetic", "kind_of_order_is_decided_in_this_method": false}, "notes_on_the_results": {"notes": ["Both edges belong to the majority spin.", "The gap with spin–orbit coupling is HSE06's, less the 0.01 eV that the coupling takes from the gap in r²SCAN+U+rVV10 on this structure.", "The remaining notes are on the crystal's structure and ground state.", "The magnetic order is undecided, since the lowest states are too close to rank with confidence. The spins lie 7.0 Å or more apart and hardly couple, so they would be paramagnetic at all but the lowest temperatures.", "The gap depends on the order: in r²SCAN+U+rVV10 and on the same k-points, another state, with opposed spins and no net moment, has a gap that is 0.12 eV wider."]}, "run_times": {"this_property": ["HSE06 single point with band energies, 2 runs (10 atoms, 3×3×3 k-mesh, spin-polarised): 28 s (bands at 1 k-point) and 36 s (bands at 3 k-points) on 16 vCPUs (Intel Xeon)."]}}